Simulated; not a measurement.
{"formula": "Ti2FePt", "space_group": "P4/mmm", "property": "altermagnetism and spin splitting", "method": {"name": "r²SCAN", "program": "dft", "known_error": "Its classing of a given order agreed with a second analysis for all 137 antiferromagnets in our tests, so it is as sure as the calculated order and structure."}, "notes": ["The values leave out spin–orbit coupling.", "The remaining notes are on the crystal's structure and ground state.", "r²SCAN puts the magnetic metals Cr, Fe and Co too low in energy beside many of their compounds, so one that has been made can seem unstable, most of all where that element is among its competing phases.", "r²SCAN can give a metal moments that are too large, or that the real one lacks, and can choose the wrong order."], "structure": {"cell": {"a": 3.034, "c": 6.354}, "sites": [["Ti", "2g", 0, 0, 0.2303], ["Fe", "1c", 0.5, 0.5, 0], ["Pt", "1d", 0.5, 0.5, 0.5]], "relaxed_in": "r²SCAN", "starting_structure": "a calculated one from the Alexandria database"}, "values": {"is_altermagnet": false, "largest_spin_moment_within_a_sphere_μB": 2.05}, "ground_state": {"method": "r²SCAN", "program": "dft", "energy_above_hull_meV_per_atom": 40, "magnetic_order": "antiferromagnetic"}, "notes_on_the_results": {"notes": ["In the calculated order, spins are parallel out to 6.07 Å, and opposed in all of the Fe–Fe pairs at 6.35 Å and in none at 6.79 Å. The real crystal's pattern can be another.", "It isn't an altermagnet, since a translation takes one spin's atoms to the other's, which makes the two spins' bands the same at every k-point. None of the orders that were searched is one."]}}